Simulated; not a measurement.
{"material": "amorphous SiO₂/largely crystalline HfO₂ with an oxide layer of 75% Sn and 25% W", "family": "dipole layers between amorphous silica and largely crystalline hafnia", "design": {"dopant": "Sn", "codopant": "W", "share": 25}, "added_cations_1e14_per_cm2": {"Sn": 5.44, "W": 1.81}, "method": "Learned potentials made this structure. NEP89 quenched the two films, and PET-MAD relaxed them, and then, with every mass set to 25 u, melted the middle of the stack at 5000 K, held it at 3200 K for 4.5 ps, cooled it to 1400 K in 9 ps and then to 100 K, and relaxed it. r²SCAN at 500 eV (PAW, Γ point, dipole correction) then relaxed it for up to 12 steps, towards 0.12 eV/Å. Atoms tagged 0 stayed where the potentials put them, and those tagged 2 moved as one body. The undoped stacks' and crystalline oxides' values were calculated beforehand in the DFT code, with the same PAW files. A threshold shift is the vacuum step of a blank, which is the same stack with a layer of HfO₂, less this stack's.", "check_against_measurements": "This method missed its check: for six elements, differences between mean shifts were 0.32 V off, where 0.25 was allowed and predicting no change gives 0.44. That supports a large change's direction, and not its size. The other quantities are unchecked. No measured shift was compared for Sn. No measured shift was compared for W.", "limits": "There is no silicon channel, gate metal or fixed charge, and the layer was put at the interface by hand. The potentials have no explicit long-range electrostatics. PET-MAD's energies favour large dipoles more than r²SCAN's do, so it probably exaggerates differences between layers. The slab's free faces can set its gap. The melt's height is fixed by an assumed volume for each oxide, which the added thickness mostly repeats.", "note": "This is one small glass. Its step scatters from glass to glass by 0.6 to 1.2 V, depending on the layer, so only the mean of many is a prediction. A state's shares are as the DFT code divides it among the atoms, and another division would give other shares.", "zero_of_the_shifts": "The blank only adds HfO₂ to HfO₂, which should shift nothing, yet its vacuum step lies 0.26 ± 0.05 V from that of the stack with no layer, for an unknown cause. So the zero of these shifts is unsure by about that much, and those from the blank were mostly more negative than the measured ones. This layer's mean shift is negative from the blank and positive from the stack with no layer, so the calculation doesn't show which way it moves a threshold.", "threshold_shift_of_all_cells_V": {"mean": -0.111, "standard_error": 0.076, "cells": 116, "mean_from_the_stack_with_no_layer": 0.153}, "r2SCAN": {"vacuum_step_hafnia_less_silica_eV": -1.851, "slab_gap_eV": 3.178, "highest_filled_state_shares": {"Si": 0.0, "O": 0.97, "Hf": 0.01, "Sn": 0.02, "W": 0.0}, "lowest_empty_state_shares": {"Si": 0.01, "O": 0.55, "Hf": 0.04, "Sn": 0.25, "W": 0.14}, "threshold_shift_V": -0.066, "largest_force_left_eV_per_angstrom": 0.077, "dopants": {"Sn": {"effective_coordination_number": 5.0, "oxygen_bond_angstrom": 2.031, "share_of_its_oxygens_on_Si": 0.22, "share_of_its_oxygens_on_Hf": 0.48}, "W": {"effective_coordination_number": 4.41, "oxygen_bond_angstrom": 1.827, "share_of_its_oxygens_on_Si": 0.0, "share_of_its_oxygens_on_Hf": 0.44}}, "Si_O_Si_bridges": 45, "oxygens_on_one_Si": 6, "O_O_bonds": 0}, "structure_from_the_learned_potentials": {"cell_angstrom": [10.5, 10.5, 30.0], "elements": "Si Si O O Si O Si O O O O O Si O O O Si O O O O Si O O Si O O O O O Si O O O O O O Si O O Si O O O Si O O O O O O Si O Si O O O Si O Si Si O Si Si Si Si Si O Si O Si O O O O Hf O Hf O O Hf O O Hf Hf Hf O Hf Hf O Hf O O O O O O O O Hf Hf O O O Hf Hf O Hf O O O O O Hf O O Hf Hf O O O Hf O O O O O Hf O O O Hf Hf O O O O Hf Hf Hf O O O O O Sn O W O Sn O O W O O O O O O Sn Sn O O O O O Sn O O Sn", "tags": "11101100101010010100111100111001100011101110011100100000011110100000011022212222111112112111122221212221221222112112221111211121112221221121212111111111111111111111111111", "positions_angstrom": [[10.16, 7.132, 12.792], [9.978, 4.668, 11.364], [9.717, 7.773, 9.958], [8.092, 8.083, 7.86], [0.219, 2.895, 9.169], [4.886, 1.984, 18.829], [3.524, 4.917, 7.885], [3.116, 3.634, 6.94], [1.595, 9.339, 10.12], [4.098, 6.416, 5.393], [3.854, 3.186, 11.345], [0.769, 2.7, 5.964], [0.081, 8.955, 10.683], [2.774, 8.664, 6.363], [2.64, 6.227, 7.526], [7.77, 1.505, 9.688], [5.498, 5.743, 6.025], [0.263, 4.289, 9.985], [1.29, 6.825, 5.437], [4.812, 10.078, 5.957], [4.152, 8.398, 10.374], [4.382, 4.567, 10.681], [0.104, 6.114, 11.638], [3.66, 0.462, 10.909], [6.309, 0.128, 6.151], [5.06, 5.32, 7.532], [0.407, 6.466, 14.107], [4.285, 5.966, 11.505], [3.374, 4.675, 9.433], [6.863, 2.955, 7.594], [2.055, 2.389, 6.92], [5.198, 1.913, 9.424], [0.218, 0.942, 17.517], [10.346, 6.828, 7.778], [1.585, 2.335, 8.478], [8.13, 5.674, 8.872], [9.459, 10.104, 10.609], [6.993, 1.426, 13.026], [5.822, 1.864, 12.004], [6.619, 6.899, 5.969], [8.926, 1.104, 10.734], [10.254, 1.911, 10.336], [5.611, 8.03, 12.566], [3.594, 10.123, 8.392], [2.75, 7.057, 6.132], [6.506, 6.884, 10.489], [5.955, 4.412, 10.215], [6.582, 10.387, 13.237], [6.418, 1.572, 5.392], [9.166, 7.465, 5.537], [8.406, 1.446, 12.219], [3.431, 10.082, 6.786], [10.021, 4.987, 6.027], [7.791, 7.989, 6.252], [2.642, 0.963, 6.422], [6.151, 4.342, 5.418], [6.517, 0.387, 7.736], [5.105, 7.354, 11.205], [2.811, 10.433, 17.149], [3.218, 9.693, 9.943], [4.617, 1.793, 10.942], [9.66, 3.036, 7.947], [7.221, 5.428, 10.218], [9.029, 7.041, 8.699], [10.364, 6.546, 6.167], [6.956, 3.012, 5.961], [6.589, 1.735, 8.622], [8.534, 3.008, 5.565], [9.867, 3.431, 6.372], [8.338, 4.778, 11.215], [5.761, 9.122, 13.723], [7.341, 9.453, 5.699], [5.954, 7.269, 24.602], [8.347, 9.018, 22.595], [3.147, 0.268, 24.549], [3.363, 3.37, 19.273], [5.625, 2.019, 22.791], [9.764, 0.265, 23.08], [5.954, 0.269, 24.602], [3.097, 9.02, 22.592], [8.91, 7.173, 19.093], [7.898, 0.66, 16.651], [10.135, 3.86, 21.049], [0.875, 2.053, 20.638], [8.987, 3.811, 19.28], [7.098, 9.018, 24.179], [7.762, 5.454, 18.973], [6.24, 2.077, 20.307], [4.512, 7.269, 23.075], [0.289, 7.737, 17.903], [1.278, 8.846, 20.848], [9.316, 7.787, 15.67], [0.408, 0.129, 21.054], [5.625, 5.518, 22.79], [3.096, 2.02, 22.593], [0.705, 0.265, 24.605], [3.096, 5.522, 22.593], [6.048, 4.009, 16.768], [8.395, 3.77, 24.554], [6.374, 5.513, 20.506], [1.85, 5.516, 24.18], [5.954, 3.77, 24.604], [0.375, 9.017, 22.792], [5.818, 6.104, 14.943], [7.099, 5.518, 24.18], [1.85, 2.016, 24.18], [0.621, 2.861, 15.305], [7.099, 2.018, 24.18], [0.704, 3.767, 24.608], [3.145, 3.768, 24.548], [2.165, 7.034, 20.795], [9.515, 1.812, 19.853], [8.346, 2.02, 22.596], [3.682, 7.201, 19.35], [8.468, 9.143, 18.311], [3.146, 7.269, 24.551], [9.762, 7.266, 23.08], [4.513, 3.77, 23.076], [2.522, 1.458, 19.616], [7.369, 3.725, 20.712], [4.853, 3.77, 20.773], [1.154, 5.332, 20.444], [0.374, 5.516, 22.793], [0.713, 3.354, 18.854], [10.167, 5.584, 19.122], [7.386, 7.416, 20.452], [0.374, 2.017, 22.795], [3.929, 0.122, 18.755], [2.174, 3.661, 20.903], [10.112, 7.633, 20.765], [0.706, 7.266, 24.605], [1.851, 9.015, 24.179], [9.762, 3.766, 23.081], [2.672, 5.349, 19.02], [8.395, 7.269, 24.555], [8.396, 0.267, 24.553], [7.303, 0.253, 20.078], [6.266, 9.119, 20.689], [4.514, 0.27, 23.077], [7.52, 2.881, 16.28], [5.624, 9.019, 22.789], [3.998, 7.289, 17.136], [8.346, 5.52, 22.595], [5.194, 5.76, 18.877], [2.654, 9.087, 19.448], [8.692, 0.658, 18.527], [7.459, 2.41, 18.509], [0.465, 7.259, 16.2], [10.288, 3.789, 12.694], [5.594, 5.938, 16.909], [2.559, 2.86, 17.276], [4.922, 0.287, 20.967], [0.782, 2.58, 17.126], [1.824, 8.235, 15.562], [0.227, 8.555, 12.272], [5.15, 8.87, 19.119], [9.38, 3.303, 17.193], [6.826, 8.584, 14.876], [7.132, 2.231, 14.414], [10.357, 4.512, 14.53], [3.641, 9.029, 16.103], [4.287, 9.376, 14.303], [7.226, 7.207, 17.083], [8.468, 4.766, 15.164], [8.57, 7.065, 13.093], [4.884, 7.182, 21.015], [7.705, 6.666, 14.824], [5.286, 10.034, 16.919], [0.665, 5.462, 16.32], [7.087, 9.263, 16.768]]}, "structure_after_r2SCAN": {"cell_angstrom": [10.5, 10.5, 30.0], "elements": "Si Si O O Si O Si O O O O O Si O O O Si O O O O Si O O Si O O O O O Si O O O O O O Si O O Si O O O Si O O O O O O Si O Si O O O Si O Si Si O Si Si Si Si Si O Si O Si O O O O Hf O Hf O O Hf O O Hf Hf Hf O Hf Hf O Hf O O O O O O O O Hf Hf O O O Hf Hf O Hf O O O O O Hf O O Hf Hf O O O Hf O O O O O Hf O O O Hf Hf O O O O Hf Hf Hf O O O O O Sn O W O Sn O O W O O O O O O Sn Sn O O O O O Sn O O Sn", "tags": "11101100101010010100111100111001100011101110011100100000011110100000011022212222111112112111122221212221221222112112221111211121112221221121212111111111111111111111111111", "positions_angstrom": [[10.199, 7.049, 12.836], [10.007, 4.628, 11.377], [9.718, 7.724, 9.987], [8.092, 8.083, 7.86], [0.215, 2.875, 9.168], [4.9, 1.718, 18.945], [3.524, 4.917, 7.885], [3.116, 3.634, 6.94], [1.612, 9.281, 10.154], [4.098, 6.416, 5.393], [3.901, 3.163, 11.369], [0.769, 2.7, 5.964], [0.09, 8.904, 10.716], [2.774, 8.664, 6.363], [2.64, 6.227, 7.526], [7.773, 1.473, 9.686], [5.498, 5.743, 6.025], [0.281, 4.26, 9.995], [1.29, 6.825, 5.437], [4.812, 10.078, 5.957], [4.182, 8.386, 10.372], [4.41, 4.537, 10.677], [0.173, 6.053, 11.677], [3.647, 0.437, 10.905], [6.309, 0.128, 6.151], [5.06, 5.32, 7.532], [0.445, 6.37, 14.155], [4.301, 5.937, 11.501], [3.399, 4.647, 9.433], [6.863, 2.955, 7.594], [2.055, 2.389, 6.92], [5.213, 1.902, 9.452], [0.264, 0.751, 17.537], [10.346, 6.828, 7.778], [1.585, 2.335, 8.478], [8.13, 5.674, 8.872], [9.485, 10.067, 10.625], [6.998, 1.311, 13.063], [5.796, 1.726, 12.064], [6.619, 6.899, 5.969], [8.923, 1.06, 10.733], [10.238, 1.89, 10.334], [5.629, 7.96, 12.582], [3.594, 10.123, 8.392], [2.75, 7.057, 6.132], [6.522, 6.864, 10.492], [5.986, 4.387, 10.226], [6.619, 10.275, 13.347], [6.418, 1.572, 5.392], [9.166, 7.465, 5.537], [8.389, 1.363, 12.225], [3.431, 10.082, 6.786], [10.021, 4.987, 6.027], [7.791, 7.989, 6.252], [2.642, 0.963, 6.422], [6.151, 4.342, 5.418], [6.517, 0.387, 7.736], [5.118, 7.326, 11.201], [2.92, 10.207, 17.238], [3.225, 9.665, 9.941], [4.625, 1.75, 10.963], [9.66, 3.036, 7.947], [7.244, 5.412, 10.222], [9.029, 7.041, 8.699], [10.364, 6.546, 6.167], [6.956, 3.012, 5.961], [6.589, 1.735, 8.622], [8.534, 3.008, 5.565], [9.867, 3.431, 6.372], [8.372, 4.766, 11.215], [5.812, 8.987, 13.786], [7.341, 9.453, 5.699], [5.983, 6.989, 24.723], [8.375, 8.738, 22.715], [3.175, -0.012, 24.67], [3.38, 3.103, 19.392], [5.654, 1.739, 22.912], [9.792, -0.015, 23.201], [5.982, -0.01, 24.723], [3.126, 8.74, 22.713], [8.935, 6.921, 19.189], [7.979, 0.433, 16.691], [10.16, 3.577, 21.163], [0.887, 1.775, 20.745], [9.02, 3.562, 19.384], [7.127, 8.738, 24.3], [7.792, 5.202, 19.084], [6.262, 1.814, 20.413], [4.541, 6.989, 23.196], [0.281, 7.476, 17.977], [1.28, 8.578, 20.957], [9.342, 7.652, 15.726], [0.416, -0.137, 21.181], [5.654, 5.238, 22.911], [3.125, 1.74, 22.714], [0.733, -0.014, 24.726], [3.125, 5.242, 22.714], [6.144, 3.821, 16.845], [8.423, 3.49, 24.675], [6.401, 5.252, 20.611], [1.878, 5.236, 24.301], [5.982, 3.49, 24.724], [0.403, 8.738, 22.913], [5.871, 5.919, 15.038], [7.128, 5.238, 24.301], [1.878, 1.737, 24.301], [0.639, 2.717, 15.36], [7.127, 1.738, 24.301], [0.733, 3.487, 24.729], [3.174, 3.489, 24.669], [2.179, 6.779, 20.923], [9.544, 1.538, 19.926], [8.375, 1.74, 22.716], [3.697, 6.941, 19.474], [8.547, 8.914, 18.393], [3.175, 6.989, 24.672], [9.791, 6.986, 23.201], [4.542, 3.49, 23.197], [2.533, 1.184, 19.722], [7.394, 3.458, 20.811], [4.877, 3.501, 20.887], [1.19, 5.058, 20.583], [0.403, 5.237, 22.914], [0.726, 3.102, 18.951], [10.201, 5.34, 19.269], [7.405, 7.169, 20.541], [0.402, 1.737, 22.916], [3.94, -0.142, 18.883], [2.191, 3.376, 21.018], [10.114, 7.394, 20.875], [0.735, 6.987, 24.726], [1.88, 8.736, 24.3], [9.791, 3.486, 23.202], [2.707, 5.081, 19.169], [8.424, 6.989, 24.676], [8.424, -0.013, 24.674], [7.308, -0.02, 20.151], [6.276, 8.857, 20.805], [4.542, -0.01, 23.198], [7.581, 2.676, 16.336], [5.653, 8.74, 22.91], [4.034, 7.03, 17.24], [8.375, 5.241, 22.716], [5.232, 5.523, 18.975], [2.641, 8.817, 19.538], [8.689, 0.426, 18.6], [7.479, 2.155, 18.596], [0.492, 7.088, 16.255], [10.303, 3.725, 12.703], [5.659, 5.735, 17.008], [2.582, 2.64, 17.378], [4.958, 0.029, 21.098], [0.805, 2.397, 17.189], [1.885, 8.059, 15.704], [0.213, 8.49, 12.307], [5.133, 8.601, 19.266], [9.405, 3.119, 17.285], [6.891, 8.387, 14.899], [7.162, 2.106, 14.458], [10.43, 4.377, 14.55], [3.752, 8.786, 16.214], [4.35, 9.198, 14.418], [7.313, 6.968, 17.173], [8.541, 4.59, 15.192], [8.61, 6.921, 13.137], [4.906, 6.893, 21.135], [7.754, 6.463, 14.854], [5.418, 9.7, 17.047], [0.702, 5.284, 16.342], [7.237, 9.018, 16.789]]}, "run_times": ["melt and quench of 2 cells with the learned potential PET-MAD, 64 runs (170 atoms): 2,104 to 5,144 s each on 4 vCPUs (AMD EPYC, Intel Xeon).", "r²SCAN relaxation, 128 runs (170 atoms): 124 to 938 s each on 16 vCPUs (AMD EPYC, Intel Xeon).", "HSE06 single point, 3 runs (170 atoms): 432 to 1,078 s each on 16 vCPUs (AMD EPYC, Intel Xeon)."]}